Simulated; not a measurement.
{"material": "amorphous As₄₁Se₅₉", "family": "infrared chalcogenide glasses", "design": {"base": "Se", "second": "As", "second_percent": 41, "third": null, "third_percent": 0, "fourth": null, "fourth_percent": 0}, "nominal_atomic_percent": {"As": 41.0, "Se": 59.0}, "method": "One cell of this glass, which learned potentials quenched from the melt and DFT then relaxed. One cell's values scatter about the glass's. The melts were cooled under a load, which was chosen to bring six trial glasses near their measured densities. So fast a quench leaves more disorder than a real glass has, and the composition may really crystallise or unmix. VASP then calculated the cells in r²SCAN+rVV10 at one k-point, without spin. A cell counts as relaxed if no force is over 0.15 eV/Å. A learned potential proposes how the ions follow a strain or a field, and directions in which it slides are pinned. That can leave one cell's modulus a fifth too high. The moduli are Voigt's averages, an upper bound. Neighbours are counted within 0.4 Å of the sum of their covalent radii but not across four-membered rings, and their means are over the atoms. The mean bond length averages each kind of bond's median. The formation energy is from the elements' crystals and molecules, whose runs had their own cutoff and k-meshes, with no correction. The electrons' responses are plain r²SCAN's. The spectrum is of independent electrons on a finer mesh, with the empty bands raised by HSE06's shift. Tauc's line is fitted where α is 100,000 to 400,000 per cm. The index is at 1550 nm, from that spectrum alone. The index leaves out the defects' absorption, below the Tauc gap or under 0.25 eV in r²SCAN. A nearly gapless cell's index can be a fifth from the others'.", "check_against_measurements": {"summary": "Against measurements on chalcogenide films and glasses, this method's mean error, and its root-mean-square error in a change, were: density 3% low and 4% (32 cases, and 1 with no value); Young's modulus 14% low and 20% (32 cases); index 7% high and 11% (18 cases); dielectric constant κ 4% high and 24% (8 cases, and 2 with no value); Tauc gap 22% low and 29% (27 cases). Over amorphous materials of all sorts, they were 1% high and 2% for 50 bond lengths, and 1% high and 13% for 53 coordination numbers. Between like materials the Tauc gap did no better than predicting no change. There were too few cases to judge dielectric constant κ. No formation energy or thermal conductivity was compared.", "properties": {"density": {"bar": "met", "least_change_taken_as_resolved": "10%"}, "Young's modulus": {"bar": "missed, with an error in a change of 20%, against a bar of 13% and 44% for predicting no change", "least_change_taken_as_resolved": "22%"}, "refractive index": {"bar": "missed, with an error in a change of 11%, against a bar of 3.5% and 22% for predicting no change", "least_change_taken_as_resolved": "13%"}, "mean bond length": {"bar": "missed, with an error in a change of 2.7% among films, against a bar of 2% and 22% for predicting no change", "least_change_taken_as_resolved": "4%"}, "mean coordination number": {"bar": "missed, with an error in a change of 13% (15% among films), against a bar of 10% and 69% for predicting no change", "least_change_taken_as_resolved": "17%"}}, "failed": {"Tauc gap, between like materials": "an error in a change of 29%, against a bar of 9% and 24% for predicting no change"}}, "atoms_in_the_cell": {"As": 42, "Se": 60}, "density_g_per_cm3": 4.415, "youngs_modulus_gpa": 14.739, "mean_coordination": 2.412, "mean_bond_length_angstrom": 2.428, "formation_energy_ev_per_atom": -0.034, "static_dielectric_constant": 10.543, "refractive_index": 2.843, "tauc_gap_ev": 1.613, "bulk_modulus_gpa": 12.138, "shear_modulus_gpa": 5.679, "electronic_dielectric_constant": 7.673, "hse06_gap_between_levels_at_gamma_ev": 1.757, "failures": [], "structure_from_the_learned_potential": {"cubic_cell_side_angstrom": 14.399, "positions_angstrom": {"As": [[2.034, 2.989, 7.313], [10.999, 10.578, 12.13], [6.701, 4.217, 9.959], [5.013, 14.301, 11.672], [4.661, 1.357, 0.567], [3.194, 0.493, 10.077], [6.779, 8.675, 10.831], [10.695, 6.847, 8.269], [0.281, 12.706, 6.823], [8.128, 13.018, 5.22], [14.101, 7.823, 9.965], [4.983, 12.207, 5.582], [4.061, 11.67, 13.833], [13.275, 4.695, 8.1], [4.16, 5.002, 12.057], [11.046, 12.277, 4.132], [13.043, 13.091, 11.194], [4.599, 8.743, 7.751], [1.529, 2.025, 1.525], [4.295, 11.918, 11.315], [1.452, 9.906, 11.875], [9.9, 9.881, 6.178], [13.618, 1.578, 13.582], [11.514, 14.306, 7.308], [2.554, 13.98, 4.061], [7.317, 4.51, 1.733], [11.057, 13.886, 0.757], [2.716, 10.487, 4.666], [8.84, 5.242, 5.327], [1.36, 10.877, 8.256], [8.391, 7.379, 4.131], [1.067, 4.737, 3.488], [8.629, 14.068, 11.894], [11.081, 8.863, 1.819], [7.602, 13.749, 1.061], [8.595, 7.315, 13.887], [6.72, 2.742, 6.662], [0.64, 3.225, 10.332], [3.744, 8.105, 13.935], [3.492, 7.056, 4.004], [7.534, 11.935, 12.562], [13.487, 6.277, 1.223]], "Se": [[9.01, 5.0, 0.035], [14.183, 3.332, 6.353], [7.922, 10.836, 10.489], [5.9, 3.336, 12.079], [1.449, 6.499, 5.178], [8.575, 7.131, 11.441], [1.472, 5.904, 1.369], [12.305, 12.247, 2.095], [1.246, 9.435, 6.254], [2.619, 0.031, 0.687], [10.97, 7.892, 13.976], [9.121, 11.939, 7.147], [0.384, 4.81, 12.109], [3.43, 4.104, 5.673], [9.43, 0.108, 2.443], [6.932, 0.173, 10.275], [3.305, 8.368, 11.55], [2.248, 2.019, 11.678], [6.353, 13.966, 6.566], [1.852, 10.756, 14.103], [5.973, 0.5, 2.412], [13.448, 8.565, 2.078], [8.645, 3.642, 3.569], [10.489, 9.24, 8.39], [5.153, 6.065, 10.116], [2.074, 4.683, 9.041], [12.117, 10.463, 5.282], [9.37, 11.184, 13.89], [12.212, 1.591, 1.147], [10.867, 2.193, 6.752], [5.268, 6.259, 13.816], [10.558, 6.968, 3.218], [13.094, 4.922, 3.196], [4.811, 2.25, 5.242], [6.746, 6.688, 2.537], [3.657, 3.141, 1.846], [7.892, 1.039, 13.771], [4.822, 11.161, 7.763], [6.858, 11.189, 4.335], [13.763, 14.356, 8.352], [2.107, 12.868, 10.883], [12.099, 0.818, 11.863], [11.891, 6.923, 10.386], [6.743, 5.128, 6.504], [5.479, 9.735, 14.207], [13.617, 10.086, 9.077], [14.12, 8.325, 12.345], [2.36, 13.9, 6.504], [2.634, 8.972, 2.832], [12.492, 6.509, 6.709], [10.941, 12.297, 10.347], [5.324, 2.754, 8.611], [12.856, 11.676, 13.215], [12.938, 3.867, 13.249], [1.255, 12.023, 3.509], [5.116, 8.259, 5.436], [12.119, 14.28, 4.987], [11.2, 3.477, 8.667], [0.817, 1.188, 3.67], [6.935, 8.277, 8.42]]}}, "structure_relaxed_by_dft": {"cubic_cell_side_angstrom": 14.367, "positions_angstrom": {"As": [[2.206, 2.924, 7.043], [10.972, 10.591, 12.144], [6.62, 4.064, 9.683], [4.951, 14.207, 11.66], [4.516, 1.231, 0.515], [3.107, 0.328, 10.078], [6.915, 8.476, 10.714], [10.768, 7.036, 8.344], [0.214, 12.668, 7.054], [8.204, 13.335, 5.385], [14.254, 7.637, 10.149], [5.219, 11.837, 5.386], [4.203, 11.526, 13.906], [13.434, 4.862, 8.096], [4.038, 4.952, 11.794], [10.762, 12.415, 4.122], [13.164, 13.138, 11.436], [4.837, 8.723, 7.677], [1.432, 2.134, 1.615], [4.431, 11.759, 11.377], [1.343, 9.921, 12.049], [9.423, 9.93, 6.313], [13.481, 1.877, 13.677], [11.486, 0.108, 7.369], [2.533, 13.941, 4.157], [7.357, 4.276, 1.772], [10.93, 14.144, 0.816], [2.382, 10.592, 4.813], [9.056, 5.358, 5.262], [1.427, 10.799, 8.287], [8.358, 7.317, 3.901], [0.94, 4.787, 3.962], [8.525, 13.913, 11.815], [10.964, 8.852, 1.64], [7.515, 13.63, 1.127], [8.638, 7.128, 13.763], [6.782, 2.687, 6.228], [0.566, 3.005, 10.258], [3.685, 7.972, 13.725], [3.304, 7.201, 4.054], [7.525, 11.747, 12.509], [13.503, 6.304, 1.469]], "Se": [[8.799, 4.758, 14.197], [14.234, 3.453, 6.299], [8.243, 10.584, 10.548], [5.606, 3.127, 11.692], [1.411, 6.719, 5.46], [8.592, 6.823, 11.333], [1.478, 5.888, 1.715], [12.037, 12.346, 2.095], [0.72, 9.599, 6.252], [2.399, 0.063, 0.801], [10.996, 7.805, 13.788], [9.127, 12.111, 7.281], [0.428, 4.705, 11.983], [3.586, 4.372, 5.65], [9.235, 0.356, 2.433], [6.843, 0.139, 10.205], [3.311, 8.578, 11.378], [1.944, 1.646, 11.705], [5.982, 13.925, 6.298], [1.987, 10.708, 14.27], [5.711, 0.263, 2.397], [13.33, 8.703, 2.046], [8.887, 3.661, 3.584], [10.678, 9.434, 8.313], [5.102, 5.976, 9.863], [2.278, 4.249, 9.066], [11.432, 10.252, 4.907], [9.42, 11.337, 13.929], [12.164, 1.78, 1.349], [10.932, 2.406, 6.738], [5.244, 6.13, 13.529], [10.252, 6.746, 2.598], [12.976, 5.178, 3.56], [4.878, 2.675, 4.694], [6.57, 6.351, 2.587], [3.563, 3.252, 1.445], [7.696, 0.861, 13.692], [5.379, 11.092, 7.655], [7.37, 11.456, 4.171], [13.727, 0.112, 8.466], [2.188, 12.553, 10.849], [12.009, 0.805, 12.099], [11.915, 7.124, 10.492], [7.028, 5.048, 6.555], [5.477, 9.482, 14.25], [13.843, 9.968, 9.447], [14.329, 8.023, 12.588], [2.41, 13.593, 6.592], [2.441, 9.132, 2.936], [12.586, 6.697, 6.788], [11.149, 12.344, 10.396], [5.424, 2.537, 8.219], [12.92, 11.55, 13.298], [12.766, 4.099, 13.003], [1.07, 12.164, 3.508], [5.125, 8.394, 5.318], [12.194, 14.135, 5.098], [11.374, 3.626, 8.675], [0.999, 1.413, 3.909], [7.146, 8.077, 8.315]]}}, "run_times": ["melt and quench on a learned NEP in LAMMPS, and an anneal on PET-MAD-S 1.6, 6 runs (98 to 102 atoms): 763 to 797 s each on 4 vCPUs (Intel Xeon).", "r²SCAN+rVV10 relaxation in VASP, 6 runs (98 to 102 atoms): 481 to 1,914 s each on 16 vCPUs (AMD EPYC, Intel Xeon).", "r²SCAN response to a field in VASP, 4 runs (98 to 102 atoms): 1,562 to 3,164 s each on 16 vCPUs (AMD EPYC, Intel Xeon).", "r²SCAN+rVV10 force constants in VASP, 4 runs (98 to 102 atoms): 420 to 850 s each on 16 vCPUs (AMD EPYC, Intel Xeon).", "r²SCAN+rVV10 elastic constants in VASP, with no result: 609 s on 16 vCPUs (Intel Xeon).", "HSE06 levels in VASP, 4 runs (98 to 102 atoms): 153 to 207 s each on 16 vCPUs (AMD EPYC, Intel Xeon).", "r²SCAN optical spectrum in VASP, 4 runs (98 to 102 atoms): 365 to 640 s each on 16 vCPUs (AMD EPYC, Intel Xeon).", "r²SCAN+rVV10 elastic constants in VASP, 5 runs (98 to 102 atoms): 801 to 1,197 s each on 16 vCPUs (AMD EPYC, Intel Xeon)."]}